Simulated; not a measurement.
{"formula": "Sr4Cu2O7", "space_group": "P2_1/c", "property": "point defect", "of": {"defect": "Cl on O's site", "site": ["O", "4e", 0.3081, 0.7277, 0.1892]}, "method": {"name": "r²SCAN supercell at one k-point, searched from several starting structures in PBEsol, relaxed in VASP, given its energies by single points in our DFT code, corrected for its size, and set against HSE06's band edges", "program": "VASP 6.6.1 for the supercells' structures, with our DFT code for their energies, our DFT code for the band edges and the permittivity, and pydefect 0.10.1 for the correction", "known_error": "Twenty donors' levels were 0.15 eV from measured ones on average, but the seven deeper than 0.1 eV were 0.4 off and the worst 1.4; formation energies were 0.5 eV off for Schottky and Frenkel pairs, nearly all in halides, and a like calculation of neutral oxygen vacancies was 0.8 eV off. All those tests but the oxygen vacancies' had VASP's energies for the supercells, and not our DFT code's. The cells weren't relaxed again in our DFT code, which would usually change the energies only slightly. A capture's relaxation and emission peak are more sensitive to that."}, "notes": ["The remaining notes are on the crystal's structure and ground state.", "In our tests on oxides and fluorides of Cu or Ag that is beyond divalent, the gap in r²SCAN was typically 45 to 65% narrower than HSE06's, which may itself be too wide."], "caution": "Some of these results are doubtful; see the notes after them.", "structure": {"cell": {"a": 6.711, "b": 5.449, "c": 10.74, "beta": 113.7}, "sites": [["Sr", "4e", 0.2876, 0.2247, 0.2051], ["Sr", "4e", 0.2876, 0.7339, 0.4397], ["Cu", "4e", 0.0006, 0.2437, 0.3831], ["O", "2a", 0, 0, 0], ["O", "4e", 0.0007, 0.5066, 0.7749], ["O", "4e", 0.3081, 0.7277, 0.1892], ["O", "4e", 0.3092, 0.2361, 0.4646]], "relaxed_in": "r²SCAN", "starting_structure": "a calculated one from the Materials Project"}, "values": {"host_band_gap_eV": 2.17, "stable_charges": [1, 0], "further_charges_may_be_stable": true, "transition_levels": [{"charges": "+1/0", "above_valence_band_eV": 1.46, "below_conduction_band_eV": 0.71}], "formation_energy_with_fermi_level_at_valence_band_top_eV": {"+1": 0.36, "0": 1.82, "-1": 4.54}, "formation_energy_with_fermi_level_in_mid_gap_eV": 1.45, "growth_for_these_energies": {"chemical_potentials_from_elements_at_0_K_eV": {"Cl": -1.77, "O": -0.77}, "in_equilibrium_with": ["solid Sr₂CuO₃ from the Materials Project", "solid Sr₂CuO₂Cl₂ from the Materials Project"]}, "unpaired_electrons": {"+1": 0, "0": 1}, "capture_of_a_carrier": {"charge_before": 0, "captures": "hole", "zero_phonon_line_eV": 1.46, "relaxation_energy_eV": 0.31, "mean_phonon_energy_meV": 48, "huang_rhys_factor": null, "classical_barrier_to_nonradiative_capture_eV": null, "emission_peak_if_radiative_eV": 1.15, "emission_width_at_300_K_eV": 0.34}}, "ground_state": {"method": "r²SCAN", "program": "our DFT code", "energy_above_hull_meV_per_atom": 0, "magnetic_order": "none"}, "notes_on_the_results": {"notes": ["Charges from +1 to −1 were calculated, in a supercell of 104 atoms whose images lie 10.9 Å apart. There, at one mean-value k-point, away from Γ, VASP relaxed eleven defect structures with PBEsol, and then, with r²SCAN, the best at each charge that the defect held. A relaxation stops, often at its first step in the second functional, once it is predicted to gain under 4 meV more in the first or 8 meV in the second, and that gain is counted. One that runs out of steps may have up to 50 meV left. The size correction (after Kumagai and Oba) uses a static permittivity of 11.6 to 16.5 by axis. Of three sites it is on the one that is lowest at a charge of +1, by 1.07 and 1.37 eV in PBEsol. Its other charges were started only there, and on another site its levels may differ. Of the four sites that O has, only three were calculated.", "Aligned by the mean electrostatic potential, HSE06's valence-band top lies 0.77 eV below r²SCAN's, and its conduction-band bottom 0.35 eV above r²SCAN's, whose gap is 1.05 eV with the supercell's settings. Unless it is said below, a deep level stays put while those edges move, so its depth changes by that edge's shift.", "The formation energies and levels are from single points in our DFT code with r²SCAN, at the same k-point, on the structures that VASP relaxed: the perfect cell's and the defect's at charges of +1, 0 and −1, and also as the trapped electron distorts it. The elements' energies are our DFT code's too, as the chemical potentials are. The structures, the spins, the orbitals that decide which states count and the relaxation that follows a capture are VASP's. So are r²SCAN's own gap and band edges above.", "At a charge of +1, it has 1 Cu at 2.25 Å and 5 Sr at 2.64 to 2.96 Å, where O had 1 Cu at 1.90 Å and 5 Sr at 2.48 to 2.75 Å. At a charge of 0, with one unpaired electron and 46% of the atoms' spin on one Cu, it has 1 Cu at 2.34 Å, 5 Sr at 2.61 to 2.94 Å and 1 O at 2.80 Å, where O had 1 Cu at 1.90 Å, 5 Sr at 2.48 to 2.75 Å and 1 O at 2.59 Å.", "By these energies the crystal can't form from O₂ at 1000 K and 1 bar (−1.10 eV for O), so the growth that needs the least of that gas is taken, whether or not it is the best.", "At a charge of 0 the defect can capture a hole from the valence-band top, which frees 1.46 eV. The atoms then move, by 1.6 amu^½ Å in mass-weighted distance, and give 0.31 eV to phonons, so the emission peaks at 1.15 eV. Of that relaxation, 0.12 eV is the correction for the cell's size, mostly for the ions' polarisation beyond it. The motion and its forces are only those within the cell. By the forces that set off that motion, the phonons' mean energy is 48 meV. That makes the band 0.29 eV wide at half its height in the cold, and 0.34 eV at 300 K. The classical barrier to capture and the Huang–Rhys factor are too sensitive to the small forces that were left on the initial structure to be given. Any error in HSE06's gap passes into these energies. Stiff modes rule the phonons' mean energy, so a Huang–Rhys factor made from it would be a lower bound. In our tests in GaN, this method's emission peaks were 0.15 to 0.9 eV too low.", "At a charge of −1 the extra electrons spread widely from each of the search's usual starting structures that settled in PBEsol, whose conduction band lies too low. So three distorted starting structures were relaxed again at a k-point where that band lies 0.08 eV higher. None gave a settled structure with those electrons localised in the gap. A DX centre isn't ruled out.", "The supercell's shape and volume were held, and the strain around this Cl reaches its images, so the formation energies may be too high or too low.", "At a charge of −1, where it isn't stable, the last carriers may be the band's own, which only so small a cell holds near the defect. Only the nearest neighbours are listed, so longer bonds may be left out."]}, "run_times": {"this_property": ["Our DFT code, r²SCAN single point (26 atoms, 36 k-points): 17 s on 4 vCPUs (AMD EPYC).", "Our DFT code, HSE06 single point with band energies (26 atoms, 50 k-points, bands at 5 k-points): 6.5 min on 16 vCPUs (AMD EPYC).", "Our DFT code, r²SCAN single point with band energies (26 atoms, 64 k-points, bands at 4 k-points): 11 s on 16 vCPUs (Intel Xeon).", "Our DFT code, r²SCAN DFPT Γ-point phonons, permittivity and Born charges with their ground state (26 atoms, 72 k-points, further k-points of its own for the field's response): 2.9 min on 16 vCPUs (AMD EPYC).", "pydefect, finite-size charge corrections, 18 runs: 2 to 5 s each on 4 vCPUs (AMD EPYC), summing to 50 s.", "Our DFT code, r²SCAN single point, 5 runs (104 atoms, 1 k-point): from 68 s (charged cell) to 3.8 min (spin-polarised) on 4 vCPUs (Intel Xeon), summing to 12 min.", "Our DFT code, r²SCAN single point with band energies (26 atoms, 64 k-points, bands at 14 k-points): 73 s on 4 vCPUs (Intel Xeon).", "Its runs, timed or not, include those on the perfect crystal, and any on an element, but not those behind its hull of competing phases."]}}